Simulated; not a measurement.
{"formula": "Zr5Fe3", "space_group": "P4/mmm", "property": "relaxed structure and formation energy", "method": {"name": "r²SCAN", "program": "dft", "known_error": "On magnetic metals in our tests, it missed measured formation enthalpies by 0.08 eV per atom and volumes by 2% on average. Its competing phases and elements may have used any of our builds. Put on one zero, their energies agreed within 0.13 meV per atom in nine of ten, but about one magnetic run in fifty ended in another state."}, "notes": ["A learned potential took the relaxation's first steps, and DFT finished it. No distortion of lower symmetry was looked for, except any that an order of spins or orbitals brings, so the crystal may be unstable against one.", "The hull is built from a list of measured and predicted phases of these elements, in the same method. Most of those were relaxed by a learned potential and then loosely by DFT, which in a few left the potential's cell as it was.", "In our tests the cohesive energies of 22 transition metals missed by 0.4 eV per atom on average, and a compound carries its elements' errors in proportion.", "The states at the Fermi level are averaged over about 0.1 eV.", "A label such as Zr1 counts that element's sites, in the structure's order.", "The formation energy is relative to ω-Zr (lower in r²SCAN than its usual form) and ferromagnetic bcc Fe.", "Our list of phases has no other structure of this formula, so none was compared.", "r²SCAN puts the magnetic metals Cr, Fe and Co too low in energy beside many of their compounds, so one that has been made can seem unstable, most of all where that element is among its competing phases. In our tests, the formation energies of CoSb, Co₂P, Zr₂Co, HfCo₂, FeGe, FeSi and Cr₃Si lay about 0.1 to 0.2 eV per atom above measured ones, but those of Pt's alloys with Cr or Fe (CrPt₃, FePt, FePt₃ and Fe₃Pt) lay about as far below.", "r²SCAN can give a metal moments that are too large, or that the real one lacks, and can choose the wrong order."], "structure": {"cell": {"a": 3.228, "c": 14.031}, "sites": [["Zr", "1a", 0, 0, 0], ["Zr", "2g", 0, 0, 0.2254], ["Zr", "2h", 0.5, 0.5, 0.3878], ["Fe", "1b", 0, 0, 0.5], ["Fe", "2h", 0.5, 0.5, 0.1164]], "relaxed_in": "r²SCAN", "before_relaxation": {"source": "a guess, made by putting other elements into a known structure and scaling its cell", "space_group": "P4/mmm", "cell": {"a": 3.205, "c": 13.509}, "sites": [["Zr", "1a", 0, 0, 0], ["Zr", "2g", 0, 0, 0.2347], ["Zr", "2h", 0.5, 0.5, 0.3826], ["Fe", "1b", 0, 0, 0.5], ["Fe", "2h", 0.5, 0.5, 0.1174]]}}, "values": {"formation_energy_eV_per_atom": 0.002, "energy_above_hull_meV_per_atom": 115, "cohesive_energy_eV_per_atom": 5.3, "band_gap_eV": 0.0, "states_at_fermi_level_per_eV_per_atom": 1.0, "unenhanced_sommerfeld_coefficient_mJ_per_K2_per_mol_of_atoms": 2.35, "density_g_per_cm3": 7.08, "volume_Å3_per_atom": 18.27, "magnetic_order": "ferrimagnetic", "kind_of_order_is_decided_in_this_method": true, "net_moment_μB_per_formula_unit": 3.97, "dimensions_of_bonding": 3, "is_polar": false, "nearest_neighbours_Å": {"Zr–Fe": 2.75}, "neighbours": {"Zr1": "8 Fe at 2.81 Å and 6 Zr (2 at 3.16 and 4 at 3.23 Å)", "Zr2": "4 Fe at 2.75 Å and 9 Zr (1 at 3.16, 4 at 3.22 and 4 at 3.23 Å)", "Zr3": "4 Fe at 2.77 Å and 9 Zr (1 at 3.15, 4 at 3.22 and 4 at 3.23 Å)", "Fe1": "8 Zr at 2.77 Å and 4 Fe at 3.23 Å", "Fe2": "8 Zr (4 at 2.75 and 4 at 2.81 Å) and 5 Fe (4 at 3.23 and 1 at 3.27 Å)"}, "lowest_mixture_of_other_formulas": [{"formula": "ZrFe2", "space_group": "Fd-3m", "share_of_atoms": 0.562, "formation_energy_eV_per_atom": -0.199, "structure_is_from": "the Materials Project"}, {"formula": "Zr", "share_of_atoms": 0.438}], "energy_above_that_mixture_meV_per_atom": 115}, "run_times": {"relaxation_and_ground_state": ["The learned potential PET-OMat, first guess at the structure, which DFT may not use (8 atoms): 7 s on 4 vCPUs (AMD EPYC).", "r²SCAN single point, 3 runs (8 atoms, spin-polarised): from 23 s (64 k-points) to 39 s (256 k-points, light settings) on 4 vCPUs (AMD EPYC), summing to 1.7 min.", "r²SCAN relaxation, 4 runs (spin-polarised): from 15 s (8 atoms, 256 k-points, 6 steps) to 29 s (16 atoms, 128 k-points, 6 steps) on 16 vCPUs (AMD EPYC), summing to 92 s.", "r²SCAN single point, 14 runs: from 8 s (8 atoms, 256 k-points, light settings) to 64 s (8 atoms, 256 k-points, spin-polarised, light settings) on 4 vCPUs (AMD EPYC), summing to 8.3 min.", "r²SCAN single point, 7 runs (spin-polarised): from 16 s (16 atoms, 128 k-points, light settings) to 44 s (32 atoms, 72 k-points, light settings) on 16 vCPUs (AMD EPYC), summing to 3.1 min.", "r²SCAN single point with band energies (8 atoms, 676 k-points, bands at 162 k-points, spin-polarised): 19 s on 16 vCPUs (AMD EPYC).", "Together these used 2.0 vCPU-hours."]}}